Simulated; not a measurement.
{"material": "amorphous SiO₂/largely crystalline HfO₂ with an oxide layer of 50% Al and 50% Dy", "family": "dipole layers between amorphous silica and largely crystalline hafnia", "design": {"dopant": "Al", "codopant": "Dy", "share": 50}, "added_cations_1e14_per_cm2": {"Al": 3.63, "Dy": 3.63}, "method": "Learned potentials made this structure. NEP89 quenched the two films, and PET-MAD relaxed them, and then, with every mass set to 25 u, melted the middle of the stack at 5000 K, held it at 3200 K for 4.5 ps, cooled it to 1400 K in 9 ps and then to 100 K, and relaxed it. r²SCAN in our DFT code at 500 eV (PAW, Γ point, dipole correction) then relaxed it for up to 12 steps, towards 0.12 eV/Å. Atoms tagged 0 stayed where the potentials put them, and those tagged 2 moved as one body. The undoped stacks' and crystalline oxides' values were calculated beforehand in our DFT code, with the same PAW files. A threshold shift is the vacuum step of a blank, which is the same stack with a layer of HfO₂, less this stack's. The learned potential is poor for open 4f shells, so it melted Y in place of Dy, and only the DFT relaxation tells the two apart. There Dy is trivalent, with its 4f electrons held in the core, so their levels are left out of the gap.", "check_against_measurements": "This method missed its check: for six elements, differences between mean shifts were 0.32 V off, where 0.25 was allowed and predicting no change gives 0.44. That supports a large change's direction, and not its size. The other quantities are unchecked. Measured with Al alone, in other stacks: +40 mV for each 10¹⁴/cm² (Suarez-Segovia et al., IEEE Electron Device Letters), and +0.12 V for 0.56 nm of its oxide (Zheng et al., IEEE Transactions on Electron Devices, 2022). Measured with Dy alone, in other stacks: about −0.25 V from a 1 nm cap, of which an unknown share reached the interface (Van Elshocht et al., Journal of Vacuum Science and Technology B 27, 209, 2009).", "limits": "There is no silicon channel, gate metal or fixed charge, and the layer was put at the interface by hand. The potentials have no explicit long-range electrostatics. PET-MAD's energies favour large dipoles more than r²SCAN's do, so it probably exaggerates differences between layers. The slab's free faces can set its gap. The melt's height is fixed by an assumed volume for each oxide, which the added thickness mostly repeats.", "note": "This is one small glass. Its step scatters from glass to glass by 0.6 to 1.2 V, depending on the layer, so only the mean of many is a prediction. A state's shares are as our DFT code divides it among the atoms, and another division would give other shares.", "caution": "Some of these results are doubtful; see the notes after them.", "zero_of_the_shifts": "The blank only adds HfO₂ to HfO₂, which should shift nothing, yet its vacuum step lies 0.26 ± 0.05 V from that of the stack with no layer, for an unknown cause. So the zero of these shifts is unsure by about that much, and those from the blank were mostly more negative than the measured ones. This layer's mean shift is negative from the blank and positive from the stack with no layer, so the calculation doesn't show which way it moves a threshold.", "threshold_shift_of_all_cells_V": {"mean": -0.203, "standard_error": 0.077, "cells": 127, "mean_from_the_stack_with_no_layer": 0.067}, "left_out_of_the_mean_because": "the gap was under 0.2 eV", "r2SCAN": {"vacuum_step_hafnia_less_silica_eV": -3.715, "slab_gap_eV": 0.037, "highest_filled_state_shares": {"O": 0.95, "Si": 0.05, "Hf": 0.0, "Al": 0.0, "Dy": 0.0}, "lowest_empty_state_shares": {"O": 0.4, "Si": 0.0, "Hf": 0.6, "Al": 0.01, "Dy": 0.0}, "threshold_shift_V": 2.346, "largest_force_left_eV_per_angstrom": 0.267, "dopants": {"Al": {"effective_coordination_number": 4.14, "oxygen_bond_angstrom": 1.806, "share_of_its_oxygens_on_Si": 0.31, "share_of_its_oxygens_on_Hf": 0.81}, "Dy": {"effective_coordination_number": 6.17, "oxygen_bond_angstrom": 2.317, "share_of_its_oxygens_on_Si": 0.55, "share_of_its_oxygens_on_Hf": 0.55}}, "Si_O_Si_bridges": 41, "oxygens_on_one_Si": 14, "O_O_bonds": 0}, "structure_from_the_learned_potentials": {"cell_angstrom": [10.5, 10.5, 29.0], "elements": "O O Si O O O O Si Si O O Si O O O Si O O Si Si Si O O Si O O O Si O O Si Si O O O O O Si Si O O O Si Si O O Si O O Si O O O O O O O O O Si O Si Si O O O O Si Si O O Si Hf O O O Hf Hf O O O Hf O Hf O Hf Hf O O Hf Hf O O O O Hf O O O O Hf Hf O Hf Hf O O O O O O O O O Hf Hf Hf Hf O O O O O Hf O O Hf O O O O Hf O O O Hf Hf O O O Hf O O O Al Al O O Al O O Dy O O Dy O O O O O Al Dy O Dy", "tags": "10001011101011000110110111110011001110110101000100010101111001010000100011221212111121222222212221121212211211221112122212211111111212221122122111111111111111111111", "positions_angstrom": [[10.369, 1.71, 13.791], [0.514, 7.755, 8.11], [7.578, 5.099, 6.148], [5.448, 2.96, 7.503], [10.295, 9.643, 10.55], [6.96, 9.418, 5.931], [8.144, 5.91, 11.887], [1.448, 4.898, 13.088], [2.663, 0.529, 9.588], [1.35, 4.02, 5.564], [1.34, 9.313, 12.606], [0.034, 3.964, 6.548], [1.239, 1.276, 9.898], [3.833, 8.814, 12.917], [3.249, 5.728, 5.794], [6.077, 6.374, 8.402], [7.47, 6.648, 5.575], [9.922, 6.16, 9.93], [10.216, 0.724, 10.135], [3.808, 7.034, 6.558], [6.556, 5.966, 11.493], [9.432, 1.509, 11.33], [5.039, 7.69, 5.73], [5.904, 7.406, 16.401], [2.459, 4.548, 11.856], [0.325, 1.788, 16.209], [5.723, 5.778, 16.251], [4.464, 7.323, 12.508], [6.71, 7.757, 7.835], [0.316, 5.029, 7.74], [9.203, 1.075, 12.891], [2.767, 10.029, 12.542], [4.504, 6.445, 7.932], [2.979, 3.756, 7.635], [7.338, 3.658, 14.949], [3.184, 0.095, 11.09], [10.482, 4.98, 12.352], [4.164, 3.02, 8.46], [9.706, 6.126, 11.522], [9.289, 9.946, 12.949], [4.05, 3.232, 5.312], [1.979, 5.896, 9.532], [5.555, 2.891, 5.896], [10.342, 9.095, 12.067], [9.461, 0.794, 8.742], [3.743, 1.508, 8.868], [9.966, 0.881, 7.213], [7.725, 1.468, 13.479], [0.534, 10.145, 6.9], [2.902, 4.169, 6.044], [2.411, 9.718, 8.64], [6.282, 6.074, 9.947], [6.595, 4.036, 5.384], [6.01, 4.844, 12.475], [0.008, 2.388, 6.936], [4.726, 8.35, 15.83], [4.381, 6.517, 13.921], [6.074, 7.41, 12.2], [10.034, 7.547, 12.192], [0.559, 6.25, 8.751], [9.084, 4.483, 5.983], [7.101, 2.036, 14.866], [1.488, 8.949, 7.554], [4.076, 4.092, 9.797], [8.576, 0.774, 6.403], [6.12, 1.372, 5.721], [6.996, 5.216, 7.684], [7.029, 0.372, 6.657], [3.11, 5.235, 10.518], [2.605, 8.134, 6.668], [6.599, 0.377, 8.282], [6.583, 7.89, 6.211], [1.718, 1.974, 17.837], [3.19, 0.236, 17.872], [6.558, 5.485, 23.68], [1.639, 0.237, 21.874], [4.449, 3.606, 19.557], [2.75, 8.984, 22.156], [2.746, 5.523, 16.303], [9.416, 3.735, 21.676], [6.008, 0.101, 18.177], [1.899, 5.488, 18.238], [0.31, 8.874, 19.672], [9.718, 3.76, 19.539], [4.116, 1.987, 23.645], [2.914, 7.132, 15.189], [0.164, 0.233, 23.262], [4.169, 0.238, 21.68], [9.365, 1.986, 23.636], [2.753, 1.986, 22.165], [8.0, 5.484, 22.152], [9.363, 5.489, 23.632], [6.56, 8.98, 23.681], [3.068, 1.948, 19.939], [1.307, 1.985, 23.688], [5.415, 0.231, 23.265], [4.167, 3.734, 21.681], [0.622, 0.123, 17.925], [0.349, 2.05, 19.51], [6.886, 3.732, 21.874], [1.84, 8.948, 18.133], [5.413, 7.232, 23.259], [5.475, 8.978, 20.088], [5.414, 3.733, 23.266], [8.002, 1.984, 22.158], [8.304, 5.448, 20.064], [3.135, 5.436, 19.98], [1.636, 3.735, 21.875], [5.662, 5.444, 19.302], [7.307, 7.654, 15.608], [9.414, 7.233, 21.669], [6.886, 0.233, 21.871], [0.375, 5.512, 19.726], [3.04, 3.696, 18.058], [7.051, 1.893, 18.379], [0.161, 3.734, 23.264], [4.504, 7.197, 19.607], [2.75, 5.486, 22.159], [1.306, 5.487, 23.682], [9.418, 0.238, 21.674], [1.696, 6.335, 13.833], [4.164, 7.232, 21.675], [6.559, 1.981, 23.685], [4.364, 0.254, 19.609], [8.59, 0.367, 18.112], [8.324, 2.063, 20.001], [9.852, 0.222, 19.626], [5.649, 1.949, 19.904], [5.581, 3.201, 17.758], [8.233, 8.926, 19.898], [3.096, 7.252, 18.194], [0.161, 7.234, 23.256], [2.972, 9.106, 19.946], [1.633, 7.235, 21.864], [4.116, 8.982, 23.631], [8.0, 8.983, 22.151], [9.273, 7.429, 16.258], [8.4, 6.747, 17.97], [6.884, 7.234, 21.863], [1.308, 8.981, 23.681], [9.696, 7.176, 19.561], [9.365, 8.985, 23.626], [4.115, 5.487, 23.636], [0.471, 3.936, 17.721], [9.607, 0.441, 16.59], [7.302, 5.393, 18.572], [2.789, 2.049, 15.959], [6.041, 7.771, 18.01], [6.77, 9.155, 18.914], [2.227, 8.867, 16.068], [2.71, 0.625, 13.792], [3.944, 0.043, 15.713], [9.219, 5.737, 15.208], [9.594, 9.324, 15.967], [9.516, 3.662, 15.907], [8.156, 1.618, 16.097], [0.467, 7.197, 17.672], [3.831, 6.584, 11.204], [8.216, 3.868, 18.018], [5.565, 1.658, 15.219], [1.474, 1.945, 14.578], [7.036, 5.677, 14.232], [1.496, 3.704, 14.207], [4.303, 3.793, 16.121]]}, "structure_after_r2SCAN": {"cell_angstrom": [10.5, 10.5, 29.0], "elements": "O O Si O O O O Si Si O O Si O O O Si O O Si Si Si O O Si O O O Si O O Si Si O O O O O Si Si O O O Si Si O O Si O O Si O O O O O O O O O Si O Si Si O O O O Si Si O O Si Hf O O O Hf Hf O O O Hf O Hf O Hf Hf O O Hf Hf O O O O Hf O O O O Hf Hf O Hf Hf O O O O O O O O O Hf Hf Hf Hf O O O O O Hf O O Hf O O O O Hf O O O Hf Hf O O O Hf O O O Al Al O O Al O O Dy O O Dy O O O O O Al Dy O Dy", "tags": "10001011101011000110110111110011001110110101000100010101111001010000100011221212111121222222212221121212211211221112122212211111111212221122122111111111111111111111", "positions_angstrom": [[10.292, 1.702, 13.82], [0.514, 7.755, 8.11], [7.578, 5.099, 6.148], [5.448, 2.96, 7.503], [10.301, 9.496, 10.475], [6.96, 9.418, 5.931], [8.212, 5.686, 11.831], [1.455, 4.709, 13.154], [2.73, 0.494, 9.561], [1.35, 4.02, 5.564], [1.672, 8.796, 12.155], [0.034, 3.964, 6.548], [1.294, 1.159, 9.982], [4.133, 8.804, 12.862], [3.249, 5.728, 5.794], [6.077, 6.374, 8.402], [7.47, 6.648, 5.575], [9.91, 6.134, 9.908], [10.27, 0.59, 10.075], [3.808, 7.034, 6.558], [6.607, 5.798, 11.458], [9.538, 1.36, 11.3], [5.039, 7.69, 5.73], [6.37, 6.898, 16.019], [2.541, 4.647, 11.94], [0.7, 1.037, 15.971], [5.936, 5.333, 15.744], [4.553, 7.249, 12.385], [6.71, 7.757, 7.835], [0.316, 5.029, 7.74], [9.363, 0.86, 12.802], [2.921, 9.789, 12.317], [4.504, 6.445, 7.932], [2.979, 3.756, 7.635], [7.473, 3.042, 14.852], [3.385, 0.002, 10.978], [10.55, 4.83, 12.304], [4.164, 3.02, 8.46], [9.763, 5.98, 11.486], [9.855, 9.821, 13.022], [4.05, 3.232, 5.312], [1.945, 5.887, 9.576], [5.555, 2.891, 5.896], [10.575, 8.862, 11.929], [9.461, 0.794, 8.742], [3.743, 1.508, 8.868], [9.966, 0.881, 7.213], [7.8, 0.942, 13.239], [0.534, 10.145, 6.9], [2.902, 4.169, 6.044], [2.411, 9.718, 8.64], [6.305, 6.015, 9.936], [6.595, 4.036, 5.384], [6.093, 4.602, 12.374], [0.008, 2.388, 6.936], [5.222, 7.922, 15.554], [4.163, 6.303, 13.618], [6.168, 7.207, 12.226], [10.05, 7.388, 12.218], [0.559, 6.25, 8.751], [9.084, 4.483, 5.983], [7.277, 1.439, 14.673], [1.488, 8.949, 7.554], [4.052, 4.075, 9.816], [8.576, 0.774, 6.403], [6.12, 1.372, 5.721], [6.996, 5.216, 7.684], [7.029, 0.372, 6.657], [3.12, 5.247, 10.511], [2.605, 8.134, 6.668], [6.599, 0.377, 8.282], [6.583, 7.89, 6.211], [2.281, 1.346, 17.607], [3.866, -0.375, 17.507], [7.155, 4.813, 23.344], [2.236, -0.435, 21.538], [5.052, 2.956, 19.237], [3.347, 8.312, 21.82], [3.163, 4.704, 16.025], [10.013, 3.063, 21.34], [6.68, -0.578, 17.938], [2.435, 4.774, 17.928], [0.876, 8.181, 19.366], [10.28, 3.1, 19.223], [4.713, 1.315, 23.309], [3.224, 6.538, 15.252], [0.761, -0.438, 22.926], [4.766, -0.434, 21.344], [9.962, 1.314, 23.3], [3.35, 1.315, 21.829], [8.597, 4.812, 21.817], [9.96, 4.818, 23.296], [7.157, 8.308, 23.345], [3.649, 1.257, 19.611], [1.904, 1.313, 23.352], [6.012, -0.441, 22.929], [4.764, 3.062, 21.345], [1.381, -0.471, 17.852], [0.928, 1.448, 19.308], [7.483, 3.06, 21.538], [2.384, 8.304, 17.884], [6.01, 6.56, 22.923], [6.059, 8.274, 19.774], [6.011, 3.061, 22.93], [8.599, 1.312, 21.822], [8.867, 4.811, 19.74], [3.715, 4.834, 19.647], [2.234, 3.063, 21.539], [6.245, 4.799, 18.956], [7.829, 6.99, 15.289], [10.011, 6.562, 21.333], [7.483, -0.439, 21.535], [0.928, 4.853, 19.419], [3.619, 3.04, 17.822], [7.618, 1.238, 18.083], [0.758, 3.063, 22.928], [5.043, 6.55, 19.231], [3.347, 4.814, 21.823], [1.903, 4.815, 23.346], [10.015, -0.434, 21.338], [1.518, 6.003, 14.223], [4.761, 6.56, 21.339], [7.156, 1.309, 23.349], [4.98, -0.409, 19.251], [9.261, -0.153, 17.771], [8.894, 1.402, 19.697], [10.461, -0.399, 19.306], [6.218, 1.289, 19.604], [6.14, 2.559, 17.466], [8.819, 8.249, 19.535], [3.676, 6.579, 17.71], [0.758, 6.562, 22.92], [3.59, 8.38, 19.592], [2.23, 6.563, 21.528], [4.713, 8.31, 23.295], [8.597, 8.311, 21.815], [9.915, 6.705, 15.83], [9.006, 6.048, 17.586], [7.481, 6.562, 21.527], [1.905, 8.309, 23.345], [10.257, 6.515, 19.207], [9.962, 8.313, 23.29], [4.712, 4.815, 23.3], [1.009, 3.233, 17.436], [9.876, -0.19, 16.11], [7.893, 4.754, 18.257], [3.108, 1.595, 15.693], [6.584, 7.093, 17.658], [7.34, 8.427, 18.599], [2.604, 8.369, 15.835], [2.627, 0.306, 13.566], [4.176, -0.563, 15.255], [9.522, 4.968, 14.924], [10.045, 8.648, 15.734], [9.877, 2.999, 15.638], [8.376, 0.913, 15.815], [1.051, 6.524, 17.322], [3.895, 6.629, 11.043], [8.742, 3.201, 17.725], [5.75, 1.063, 14.994], [1.682, 1.586, 14.432], [7.446, 5.037, 14.022], [1.57, 3.36, 14.087], [4.811, 3.16, 15.824]]}, "notes_on_the_results": {"known_limit": "Where our DFT code holds a lanthanide's 4f shell in the core, it uses pslibrary's PAW files with an added f projector. That projector was set by agreement with VASP, so a repeat in VASP isn't wholly independent. "}, "run_times": ["melt and quench of 2 cells with the learned potential PET-MAD, 64 runs (164 atoms): 2,225 to 6,183 s each on 4 vCPUs (AMD EPYC, Intel Xeon).", "r²SCAN relaxation in our DFT code, 128 runs (164 atoms): 113 to 864 s each on 16 vCPUs (AMD EPYC, Intel Xeon).", "HSE06 single point in our DFT code, 4 runs (164 atoms): 510 to 821 s each on 16 vCPUs (AMD EPYC, Intel Xeon)."]}